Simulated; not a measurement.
{"formula": "RbAgCdS2", "space_group": "Cmme", "property": "spin–orbit splittings at the band edges", "method": {"name": "r²SCAN with spin–orbit coupling", "program": "dft", "known_error": "In our tests on 11 semiconductors with no atom heavier than tellurium, r²SCAN's split-off energies were typically 5% under the measured ones (in Carrier and Wei, arXiv:cond-mat/0403409), while its gaps are usually too narrow, and its spin splittings have had only one test against measurement (Sakano et al., arXiv:1205.3005)."}, "notes": ["The bands, and so the gap, were made self-consistent with spin–orbit coupling, with no atom moved.", "The crystal has an inversion, which with time reversal keeps every level twofold, so no band's spins are split.", "Coordinates of k are in the reciprocal axes of the conventional cell.", "The remaining notes are on the crystal's structure and ground state.", "r²SCAN+rVV10 puts Cu's and Ag's filled d levels too high, so such a compound's gap is typically 0.6 to 1.1 eV too narrow, and can close."], "caution": "The crystal's structure or ground state is in some doubt; see the notes after the results.", "structure": {"cell": {"a": 6.255, "b": 13.939, "c": 5.977}, "sites": [["Rb", "4g", 0, 0.25, 0.2359], ["Ag", "4c", 0, 0, 0], ["Cd", "4b", 0.25, 0, 0.5], ["S", "8m", 0, 0.1166, 0.7136]], "relaxed_in": "r²SCAN+rVV10", "starting_structure": "a calculated one from the Alexandria database"}, "values": {"r²SCAN_gap_without_the_coupling_eV": 2.21, "r²SCAN_gap_with_the_coupling_eV": 2.21, "valence_top_at": "zone-boundary point k = (0, 0, 0.5)", "conduction_bottom_at": "Γ", "valence_spin_splitting_meV": 0, "valence_spin_splitting_coefficient_α_eV_Å": 0, "conduction_spin_splitting_meV": 0, "conduction_spin_splitting_coefficient_α_eV_Å": 0}, "ground_state": {"method": "r²SCAN+rVV10", "program": "dft", "energy_above_hull_meV_per_atom": 9, "magnetic_order": "none"}, "notes_on_the_results": {"notes": ["Without the coupling, neither edge is a threefold level that lies clear of the other bands, so no split-off energy is given.", "The remaining notes are on the crystal's structure and ground state.", "The crystal's relaxation moved far from the starting structure.", "The crystal's relaxation began in space group P2/c with 10 atoms in the primitive cell, and ended within 0.03 Å of the higher symmetry of space group Cmme."]}, "run_times": {"this_property": ["r²SCAN single point, 2 runs (10 atoms): 11 s (36 k-points) and 43 s (160 k-points) on 4 vCPUs (Intel Xeon).", "r²SCAN single point with band energies (10 atoms, 36 k-points, bands at 106 k-points): 12 s on 16 vCPUs (Intel Xeon).", "r²SCAN single point with band energies (10 atoms, 36 k-points, bands at 11 k-points): 18 s on 4 vCPUs (Intel Xeon).", "r²SCAN+SOC single point with band energies (10 atoms, 36 k-points, with a search for the band edges over many further k-points): 17 s on 16 vCPUs (Intel Xeon).", "Together these used 13 vCPU-minutes."]}}